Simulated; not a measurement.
{"material": "amorphous SiO₂/largely crystalline HfO₂ with an oxide layer of 75% Ta and 25% Dy", "family": "dipole layers between amorphous silica and largely crystalline hafnia", "design": {"dopant": "Dy", "codopant": "Ta", "share": 75}, "added_cations_1e14_per_cm2": {"Dy": 1.81, "Ta": 5.44}, "method": "Learned potentials made this structure. NEP89 quenched the two films, and PET-MAD relaxed them, and then, with every mass set to 25 u, melted the middle of the stack at 5000 K, held it at 3200 K for 4.5 ps, cooled it to 1400 K in 9 ps and then to 100 K, and relaxed it. r²SCAN in our DFT code at 500 eV (PAW, Γ point, dipole correction) then relaxed it for up to 12 steps, towards 0.12 eV/Å. Atoms tagged 0 stayed where the potentials put them, and those tagged 2 moved as one body. The undoped stacks' and crystalline oxides' values were calculated beforehand in our DFT code, with the same PAW files. A threshold shift is the vacuum step of a blank, which is the same stack with a layer of HfO₂, less this stack's. The learned potential is poor for open 4f shells, so it melted Y in place of Dy, and only the DFT relaxation tells the two apart. There Dy is trivalent, with its 4f electrons held in the core, so their levels are left out of the gap.", "check_against_measurements": "This method missed its check: for six elements, differences between mean shifts were 0.32 V off, where 0.25 was allowed and predicting no change gives 0.44. That supports a large change's direction, and not its size. The other quantities are unchecked. Measured with Dy alone, in other stacks: about −0.25 V from a 1 nm cap, of which an unknown share reached the interface (Van Elshocht et al., Journal of Vacuum Science and Technology B 27, 209, 2009).", "limits": "There is no silicon channel, gate metal or fixed charge, and the layer was put at the interface by hand. The potentials have no explicit long-range electrostatics. PET-MAD's energies favour large dipoles more than r²SCAN's do, so it probably exaggerates differences between layers. The slab's free faces can set its gap. The melt's height is fixed by an assumed volume for each oxide, which the added thickness mostly repeats.", "note": "This is one small glass. Its step scatters from glass to glass by 0.6 to 1.2 V, depending on the layer, so only the mean of many is a prediction. A state's shares are as our DFT code divides it among the atoms, and another division would give other shares.", "caution": "Some of these results are doubtful; see the notes after them.", "zero_of_the_shifts": "The blank only adds HfO₂ to HfO₂, which should shift nothing, yet its vacuum step lies 0.26 ± 0.05 V from that of the stack with no layer, for an unknown cause. So the zero of these shifts is unsure by about that much, and those from the blank were mostly more negative than the measured ones. This layer's mean shift is negative from the blank and positive from the stack with no layer, so the calculation doesn't show which way it moves a threshold.", "threshold_shift_of_all_cells_V": {"mean": -0.129, "standard_error": 0.079, "cells": 127, "mean_from_the_stack_with_no_layer": 0.136}, "r2SCAN": {"vacuum_step_hafnia_less_silica_eV": -0.994, "slab_gap_eV": 4.293, "highest_filled_state_shares": {"O": 0.95, "Si": 0.0, "Hf": 0.05, "Ta": 0.0, "Dy": 0.0}, "lowest_empty_state_shares": {"O": 0.37, "Si": 0.01, "Hf": 0.04, "Ta": 0.57, "Dy": 0.01}, "threshold_shift_V": -0.708, "largest_force_left_eV_per_angstrom": 0.084, "dopants": {"Dy": {"effective_coordination_number": 5.88, "oxygen_bond_angstrom": 2.292, "share_of_its_oxygens_on_Si": 0.23, "share_of_its_oxygens_on_Hf": 0.54}, "Ta": {"effective_coordination_number": 4.5, "oxygen_bond_angstrom": 1.897, "share_of_its_oxygens_on_Si": 0.21, "share_of_its_oxygens_on_Hf": 0.5}}, "Si_O_Si_bridges": 44, "oxygens_on_one_Si": 8, "O_O_bonds": 0}, "structure_from_the_learned_potentials": {"cell_angstrom": [10.5, 10.5, 29.0], "elements": "O O O O O Si Si Si Si O Si Si O O O O O O O O Si Si O O Si Si O O O O Si O O Si Si O O Si O O Si Si Si Si O Si O O O O O O Si Si O O O Si O O O O O Si O O O O O Si O O Hf O Hf Hf Hf Hf O O O O O O O O O O O Hf O O O O O O O O O O O O O O Hf Hf Hf O O O O O Hf Hf Hf O O O O O Hf Hf Hf Hf Hf Hf O Hf O Hf Hf O O O O O Hf Hf O O Hf O O O O O O O O Ta Dy O O O Ta Ta Ta O O O Dy O Ta O O O Ta O O O", "tags": "01101001111001001110010101100011110000111111101110000111000000000011100122111121112121122122212112121221121221212121121212212222112211112122211211111111111111111111111111", "positions_angstrom": [[1.5, 6.109, 8.357], [8.098, 1.7, 11.677], [9.33, 9.468, 11.87], [9.453, 1.032, 5.03], [0.053, 7.262, 11.829], [4.208, 8.184, 6.035], [9.647, 2.476, 5.825], [9.766, 5.812, 11.386], [0.008, 8.716, 11.069], [3.895, 8.536, 11.457], [7.401, 3.524, 9.126], [3.072, 6.487, 8.224], [7.533, 4.379, 7.726], [0.216, 1.794, 11.274], [8.498, 3.562, 5.412], [2.8, 2.696, 7.349], [2.178, 1.409, 9.629], [0.115, 4.874, 12.345], [5.654, 6.576, 11.369], [9.347, 2.106, 7.388], [7.524, 4.675, 6.14], [9.253, 1.869, 10.586], [7.769, 8.031, 7.469], [2.612, 0.898, 12.252], [6.704, 9.218, 7.499], [0.105, 6.856, 8.722], [8.176, 5.859, 11.743], [3.265, 4.152, 5.265], [8.193, 6.123, 5.755], [9.105, 8.671, 5.229], [1.55, 0.919, 11.03], [6.238, 1.991, 13.415], [9.223, 0.611, 9.532], [6.712, 1.059, 12.213], [9.963, 10.041, 5.541], [0.976, 9.902, 5.022], [5.645, 8.907, 6.314], [2.952, 1.328, 8.214], [5.674, 0.806, 10.98], [4.199, 5.501, 17.886], [6.653, 5.328, 11.549], [4.068, 6.905, 11.242], [8.61, 9.814, 13.287], [5.67, 3.409, 13.934], [9.852, 5.828, 9.738], [2.338, 2.895, 5.792], [7.084, 10.149, 12.892], [3.639, 6.627, 9.712], [6.575, 4.398, 10.211], [3.351, 7.867, 7.388], [0.69, 3.065, 5.66], [9.98, 10.101, 7.164], [4.397, 5.188, 5.903], [5.808, 0.672, 9.353], [6.109, 9.56, 9.016], [6.156, 4.523, 12.867], [5.934, 4.643, 5.7], [2.359, 10.478, 5.637], [3.961, 5.355, 7.471], [3.424, 9.337, 5.215], [2.252, 0.192, 7.269], [2.692, 1.472, 5.042], [4.458, 0.77, 8.477], [8.807, 7.499, 6.362], [10.143, 7.243, 7.225], [4.354, 6.725, 5.288], [10.491, 8.293, 9.506], [8.88, 3.228, 9.786], [6.663, 2.06, 8.98], [9.003, 0.622, 7.945], [7.481, 0.161, 7.515], [1.265, 9.772, 11.078], [3.979, 5.033, 23.549], [5.129, 3.282, 23.974], [8.683, 8.604, 19.92], [7.861, 4.317, 16.36], [0.195, 6.665, 18.126], [0.534, 10.483, 18.297], [10.379, 3.292, 23.978], [2.397, 9.714, 17.581], [1.473, 6.717, 20.379], [4.079, 6.75, 20.136], [2.687, 3.29, 23.925], [8.312, 5.762, 15.107], [5.45, 5.033, 22.16], [9.282, 6.624, 19.74], [8.445, 8.586, 14.332], [5.449, 8.535, 22.158], [10.376, 10.291, 23.973], [5.918, 10.259, 18.552], [7.934, 10.289, 23.923], [7.976, 8.539, 21.966], [5.45, 1.536, 22.155], [9.461, 0.032, 19.763], [2.684, 10.286, 23.92], [4.515, 1.057, 19.125], [3.957, 3.501, 19.888], [2.728, 1.542, 21.966], [1.638, 1.746, 18.373], [2.727, 8.54, 21.961], [1.478, 3.373, 20.341], [5.126, 10.285, 23.97], [5.124, 6.783, 23.973], [4.217, 9.568, 14.129], [5.603, 6.96, 18.672], [1.315, 10.292, 22.448], [2.879, 1.73, 19.933], [7.978, 5.038, 21.968], [10.375, 6.788, 23.974], [3.734, 2.854, 16.874], [7.932, 6.792, 23.924], [5.199, 10.195, 16.631], [6.568, 3.286, 22.448], [8.139, 1.607, 19.846], [1.318, 3.292, 22.45], [6.909, 10.42, 20.374], [6.741, 6.539, 20.269], [7.979, 1.541, 21.967], [9.402, 0.523, 14.038], [7.936, 3.289, 23.925], [2.868, 5.201, 19.804], [3.977, 8.534, 23.546], [9.227, 8.538, 23.551], [8.092, 4.961, 19.797], [6.564, 6.785, 22.449], [9.23, 5.038, 23.552], [2.683, 6.79, 23.916], [3.982, 1.535, 23.549], [1.876, 10.297, 20.223], [0.304, 3.31, 18.618], [6.566, 10.287, 22.448], [0.199, 8.54, 22.161], [2.584, 4.783, 15.2], [6.806, 3.272, 20.295], [4.574, 8.731, 18.88], [6.127, 3.843, 15.437], [9.231, 1.541, 23.552], [2.697, 8.38, 19.734], [0.2, 1.544, 22.162], [2.728, 5.035, 21.964], [1.313, 6.789, 22.445], [1.563, 4.862, 18.151], [6.984, 1.514, 18.197], [0.198, 5.039, 22.159], [10.394, 10.243, 16.42], [9.437, 4.756, 17.833], [6.86, 4.868, 18.111], [8.5, 2.629, 15.656], [3.504, 7.681, 15.854], [2.766, 6.131, 16.585], [1.432, 6.193, 13.529], [9.346, 3.283, 20.007], [0.856, 2.578, 15.426], [1.736, 8.491, 13.529], [2.849, 2.728, 15.339], [9.92, 1.407, 15.669], [3.556, 9.683, 16.052], [2.776, 0.789, 15.326], [2.24, 7.209, 18.157], [6.306, 7.222, 16.596], [5.374, 3.146, 18.339], [4.072, 3.074, 13.947], [3.01, 9.533, 12.767], [7.204, 8.59, 18.612], [9.149, 7.555, 17.072], [0.141, 8.565, 18.945], [7.932, 7.452, 15.762], [3.146, 6.16, 12.309], [9.753, 1.756, 17.751], [0.936, 6.515, 16.13]]}, "structure_after_r2SCAN": {"cell_angstrom": [10.5, 10.5, 29.0], "elements": "O O O O O Si Si Si Si O Si Si O O O O O O O O Si Si O O Si Si O O O O Si O O Si Si O O Si O O Si Si Si Si O Si O O O O O O Si Si O O O Si O O O O O Si O O O O O Si O O Hf O Hf Hf Hf Hf O O O O O O O O O O O Hf O O O O O O O O O O O O O O Hf Hf Hf O O O O O Hf Hf Hf O O O O O Hf Hf Hf Hf Hf Hf O Hf O Hf Hf O O O O O Hf Hf O O Hf O O O O O O O O Ta Dy O O O Ta Ta Ta O O O Dy O Ta O O O Ta O O O", "tags": "01101001111001001110010101100011110000111111101110000111000000000011100122111121112121122122212112121221121221212121121212212222112211112122211211111111111111111111111111", "positions_angstrom": [[1.5, 6.109, 8.357], [8.081, 1.693, 11.629], [9.273, 9.46, 11.667], [9.453, 1.032, 5.03], [0.081, 7.318, 11.79], [4.208, 8.184, 6.035], [9.647, 2.476, 5.825], [9.754, 5.879, 11.37], [0.04, 8.75, 10.993], [3.831, 8.553, 11.341], [7.39, 3.539, 9.128], [3.072, 6.487, 8.224], [7.533, 4.379, 7.726], [0.209, 1.855, 11.26], [8.498, 3.562, 5.412], [2.8, 2.696, 7.349], [2.167, 1.438, 9.613], [0.084, 4.929, 12.324], [5.633, 6.594, 11.413], [9.347, 2.106, 7.388], [7.524, 4.675, 6.14], [9.25, 1.898, 10.567], [7.769, 8.031, 7.469], [2.61, 0.98, 12.235], [6.704, 9.218, 7.499], [0.123, 6.869, 8.708], [8.168, 5.959, 11.708], [3.265, 4.152, 5.265], [8.193, 6.123, 5.755], [9.105, 8.671, 5.229], [1.546, 0.986, 11.024], [6.317, 1.935, 13.435], [9.247, 0.635, 9.521], [6.72, 1.03, 12.191], [9.963, 10.041, 5.541], [0.976, 9.902, 5.022], [5.645, 8.907, 6.314], [2.952, 1.328, 8.214], [5.65, 0.806, 10.98], [4.362, 5.428, 17.63], [6.666, 5.369, 11.536], [4.05, 6.919, 11.225], [8.636, 9.763, 13.126], [5.758, 3.376, 13.885], [9.832, 5.883, 9.724], [2.338, 2.895, 5.792], [7.094, 10.098, 12.817], [3.664, 6.582, 9.698], [6.578, 4.446, 10.194], [3.351, 7.867, 7.388], [0.69, 3.065, 5.66], [9.98, 10.101, 7.164], [4.397, 5.188, 5.903], [5.804, 0.677, 9.354], [6.116, 9.562, 9.018], [6.267, 4.494, 12.84], [5.934, 4.643, 5.7], [2.359, 10.478, 5.637], [3.961, 5.355, 7.471], [3.424, 9.337, 5.215], [2.252, 0.192, 7.269], [2.692, 1.472, 5.042], [4.458, 0.77, 8.477], [8.807, 7.499, 6.362], [10.143, 7.243, 7.225], [4.354, 6.725, 5.288], [10.6, 8.323, 9.445], [8.874, 3.257, 9.776], [6.655, 2.074, 8.988], [9.003, 0.622, 7.945], [7.481, 0.161, 7.515], [1.257, 9.841, 11.074], [4.158, 4.986, 23.279], [5.308, 3.235, 23.704], [8.827, 8.524, 19.646], [8.03, 4.256, 16.161], [0.344, 6.605, 17.845], [0.668, 10.415, 18.062], [10.558, 3.245, 23.708], [2.546, 9.631, 17.371], [1.652, 6.678, 20.115], [4.256, 6.696, 19.862], [2.866, 3.243, 23.655], [8.396, 5.662, 14.852], [5.629, 4.986, 21.89], [9.462, 6.548, 19.486], [8.574, 8.5, 14.119], [5.628, 8.488, 21.888], [10.555, 10.244, 23.703], [6.074, 10.225, 18.28], [8.113, 10.242, 23.654], [8.155, 8.492, 21.696], [5.629, 1.49, 21.885], [9.603, -0.042, 19.518], [2.864, 10.24, 23.651], [4.665, 1.023, 18.823], [4.115, 3.45, 19.592], [2.908, 1.495, 21.696], [1.777, 1.679, 18.118], [2.906, 8.494, 21.691], [1.646, 3.327, 20.07], [5.306, 10.238, 23.701], [5.303, 6.736, 23.703], [4.367, 9.521, 13.915], [5.776, 6.91, 18.422], [1.494, 10.245, 22.178], [3.044, 1.68, 19.659], [8.157, 4.991, 21.698], [10.554, 6.741, 23.704], [3.802, 2.792, 16.637], [8.112, 6.745, 23.654], [5.342, 10.132, 16.368], [6.747, 3.239, 22.178], [8.294, 1.556, 19.574], [1.497, 3.245, 22.18], [7.048, 10.383, 20.099], [6.94, 6.535, 20.015], [8.158, 1.494, 21.697], [9.463, 0.459, 13.843], [8.116, 3.242, 23.655], [3.03, 5.152, 19.545], [4.156, 8.488, 23.276], [9.406, 8.491, 23.282], [8.258, 4.906, 19.56], [6.743, 6.738, 22.179], [9.41, 4.991, 23.282], [2.862, 6.743, 23.647], [4.162, 1.488, 23.279], [2.03, 10.243, 19.962], [0.467, 3.25, 18.363], [6.745, 10.24, 22.178], [0.378, 8.494, 21.892], [2.649, 4.717, 15.008], [6.97, 3.215, 20.023], [4.745, 8.692, 18.634], [6.186, 3.779, 15.406], [9.41, 1.494, 23.283], [2.877, 8.336, 19.458], [0.38, 1.497, 21.892], [2.907, 4.988, 21.694], [1.492, 6.742, 22.175], [1.715, 4.808, 17.891], [7.138, 1.474, 17.918], [0.378, 4.992, 21.89], [10.522, 10.186, 16.192], [9.599, 4.675, 17.563], [7.021, 4.856, 17.894], [8.579, 2.558, 15.428], [3.669, 7.605, 15.629], [2.946, 6.051, 16.365], [1.406, 6.239, 13.51], [9.514, 3.231, 19.752], [0.932, 2.52, 15.188], [1.792, 8.566, 13.516], [2.923, 2.656, 15.105], [10.01, 1.348, 15.459], [3.696, 9.602, 15.822], [2.876, 0.707, 15.105], [2.401, 7.143, 17.902], [6.387, 7.156, 16.346], [5.521, 3.112, 18.018], [4.162, 3.072, 13.756], [3.03, 9.584, 12.679], [7.365, 8.553, 18.318], [9.236, 7.398, 16.822], [0.255, 8.494, 18.644], [8.014, 7.354, 15.517], [3.124, 6.199, 12.295], [9.872, 1.696, 17.528], [1.083, 6.499, 15.876]]}, "notes_on_the_results": {"known_limit": "Where our DFT code holds a lanthanide's 4f shell in the core, it uses pslibrary's PAW files with an added f projector. That projector was set by agreement with VASP, so a repeat in VASP isn't wholly independent. "}, "run_times": ["melt and quench of 2 cells with the learned potential PET-MAD, 64 runs (170 atoms): 2,599 to 6,915 s each on 4 vCPUs (AMD EPYC, Intel Xeon).", "r²SCAN relaxation in our DFT code, 128 runs (170 atoms): 125 to 1,267 s each on 16 vCPUs (AMD EPYC, Intel Xeon).", "HSE06 single point in our DFT code, 4 runs (170 atoms): 543 to 1,200 s each on 16 vCPUs (AMD EPYC, Intel Xeon)."]}